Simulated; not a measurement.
{"formula": "Ba6PtAu", "space_group": "P-31c", "property": "magnetic moments under pressure", "method": {"name": "r²SCAN, from cells of slightly less and more volume with the shape and atoms relaxed, at 0 K", "program": "dft", "known_error": "In our tests of r²SCAN on three strongly magnetic metals, the net moment's fall with pressure was within 12% of the measured one in two of them, but three times too small in YFe₂, and in 29 crystals whose d ln m/d ln V was 1 or more, another meta-GGA found no magnetic order in half, and typically differed by a factor of two in the rest."}, "notes": ["The values leave out spin–orbit coupling."], "caution": "Some of these results are doubtful; see the notes after them.", "structure": {"cell": {"a": 7.953, "c": 15.173}, "sites": [["Ba", "12i", 0.0059, 0.3246, 0.1213], ["Pt", "2b", 0, 0, 0], ["Au", "2c", "1/3", "2/3", 0.25]], "relaxed_in": "r²SCAN", "starting_structure": "a calculated one from the Alexandria database"}, "values": {"log_moment_slope_with_log_volume": null, "hydrostatic_bulk_modulus_GPa": 13.6}, "ground_state": {"method": "r²SCAN", "program": "dft", "energy_above_hull_meV_per_atom": 7, "magnetic_order": "ferromagnetic"}, "notes_on_the_results": {"notes": ["With 2% less and more volume (steps of 0.02 in ln V), and the shape and atoms relaxed, in the same magnetic order, the pressure changes by +0.28 and −0.26 GPa, which is a bulk modulus of 13.6 GPa. Each 1% of volume changes a by 0.36% and c by 0.28%.", "The integral of the spin density's size, which is 0.26 μB per atom, changes by +0.93% when squeezed and by −1.86% when stretched. Those make no single slope, as where the spin state changes. The squeezed side alone gives a d ln m/d ln V of −0.47 and the stretched side −0.93, and neither counts as a result.", "The remaining notes are on the crystal's structure and ground state.", "DFT often gives a metal weak moments that the real one lacks, so this one's may not be real."]}, "run_times": {"this_property": ["r²SCAN relaxation in a fixed cell, 5 runs (16 atoms, 150 k-points, spin-polarised): from 51 s (1 step) to 89 s (2 steps) on 16 vCPUs (AMD EPYC), summing to 5.8 min."]}}